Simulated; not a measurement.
{"formula": "Hg2ZnTe3", "space_group": "Cc", "property": "Seebeck coefficient against doping and temperature", "of": {"carriers": "electrons"}, "method": {"name": "Boltzmann equation at a constant relaxation time, on r²SCAN's bands with spin–orbit coupling and without rVV10", "program": "The DFT code and BoltzTraP2 26.3.1", "known_error": "In our tests on six undoped semimetals at 300 K, it had the wrong sign in four, and missed the measured coefficients by 9 to 177 μV/K. In later tests with the DFT code on ScAs and WSi₂, whose bands overlap by over 1 eV, it had the right signs, and missed their small coefficients by up to 7 μV/K. In our tests on 18 doped crystals with gaps under 1 eV in r²SCAN, it missed 76 measured coefficients by 24 μV/K in the median, and nine in ten by under 100."}, "notes": ["BoltzTraP2 interpolated the bands from 233 k-points that symmetry leaves distinct, and misses further points near the edges by about 3 meV.", "The undoped values hang on the gap, and the coefficient above all on the assumption that electrons and holes have the same relaxation time.", "Each mass is that of one parabolic band with as many electrons and the same conductivity or Seebeck coefficient. Those are of the electrons alone, and count the undoped crystal's own among them.", "The values without an axis are for grains of all orientations side by side. In so low a symmetry the axes are the conductivity's principal ones, which are found anew at each doping and temperature.", "While one sign of carrier conducts, the coefficient depends on how the relaxation time changes with energy, and not on its length. The second set of values has scattering in proportion to the density of states, which in doped crystals missed measurements by more, nearly always falling short, and sometimes had the wrong sign.", "Doping only moves the Fermi level in the static crystal's bands, which is crude at 10²¹ per cm³. Phonon drag and polarons are left out, and whether the crystal can be so doped or so heated isn't calculated.", "The remaining notes are on the crystal's structure and ground state.", "With spin–orbit coupling a gap in r²SCAN+rVV10 is usually too narrow, so it needn't be nearer the real one than the gap without."], "caution": "Some of these results are doubtful; see the notes after them.", "structure": {"cell": {"a": 7.79, "b": 13.539, "c": 7.785, "beta": 109.25}, "sites": [["Hg", "4a", 0, 0.0847, 0], ["Hg", "4a", 0.0037, 0.2551, 0.4996], ["Zn", "4a", 0.0009, 0.42, 0.9984], ["Te", "4a", 0.1163, 0.4261, 0.3588], ["Te", "4a", 0.1212, 0.2603, 0.8824], ["Te", "4a", 0.1428, 0.0846, 0.3833]], "relaxed_in": "r²SCAN+rVV10", "starting_structure": "a calculated one from the Alexandria database"}, "values": {"net_doping_per_cm3": [1e+18, 1e+19, 1e+20, 1e+21], "seebeck_coefficient_microvolt_per_K": {"300 K": [-65, -39, null, null], "600 K": [-83, -76, null, null], "900 K": [-74, -98, null, null]}, "seebeck_coefficient_with_scattering_by_density_of_states_microvolt_per_K": {"300 K": [14, -2, null, null], "600 K": [0, 2, null, null], "900 K": [-7, 2, null, null]}, "seebeck_coefficient_by_axis_microvolt_per_K": {"best conducting": {"300 K": [-64, -39, null, null], "600 K": [-81, -75, null, null], "900 K": [-72, -98, null, null]}, "second": {"300 K": [-66, -40, null, null], "600 K": [-86, -76, null, null], "900 K": [-77, -100, null, null]}, "third": {"300 K": [-66, -39, null, null], "600 K": [-82, -75, null, null], "900 K": [-72, -97, null, null]}}, "conductivity_over_relaxation_time_1e18_per_ohm_m_s": {"300 K": [0.71, 3.1, null, null], "600 K": [1.0, 3.0, null, null], "900 K": [1.8, 3.0, null, null]}, "conductivity_over_relaxation_time_by_axis_1e18_per_ohm_m_s": {"best conducting": {"300 K": [0.74, 3.2, null, null], "600 K": [1.1, 3.1, null, null], "900 K": [1.9, 3.1, null, null]}, "second": {"300 K": [0.69, 3.2, null, null], "600 K": [1.0, 3.0, null, null], "900 K": [1.8, 3.0, null, null]}, "third": {"300 K": [0.69, 3.0, null, null], "600 K": [1.0, 2.9, null, null], "900 K": [1.8, 2.9, null, null]}}, "undoped_seebeck_coefficient_microvolt_per_K": {"300 K": -70, "600 K": -67, "900 K": -65}, "undoped_seebeck_coefficient_with_scattering_by_density_of_states_microvolt_per_K": {"300 K": -24, "600 K": -7, "900 K": -10}, "undoped_seebeck_coefficient_by_axis_microvolt_per_K": {"best conducting": {"300 K": -68, "600 K": -65, "900 K": -63}, "second": {"300 K": -71, "600 K": -70, "900 K": -69}, "third": {"300 K": -70, "600 K": -67, "900 K": -63}}, "undoped_conductivity_over_relaxation_time_1e18_per_ohm_m_s": {"300 K": 0.34, "600 K": 0.9, "900 K": 1.7}, "undoped_conductivity_over_relaxation_time_by_axis_1e18_per_ohm_m_s": {"best conducting": {"300 K": 0.35, "600 K": 0.94, "900 K": 1.8}, "second": {"300 K": 0.33, "600 K": 0.89, "900 K": 1.7}, "third": {"300 K": 0.33, "600 K": 0.88, "900 K": 1.7}}, "undoped_carriers_of_each_sign_per_cm3": {"300 K": 3.1e+17, "600 K": 1.6e+18, "900 K": 4.3e+18}, "fermi_level_above_the_conduction_band_bottom_eV": {"300 K": [0.16, 0.37, null, null], "600 K": [0.18, 0.35, null, null], "900 K": [0.22, 0.33, null, null]}, "conductivity_mass_in_electron_masses": {"300 K": [0.041, 0.089, null, null], "600 K": [0.059, 0.094, null, null], "900 K": [0.083, 0.1, null, null]}, "seebeck_mass_in_electron_masses": {"300 K": [0.023, 0.061, null, null], "600 K": [0.036, 0.061, null, null], "900 K": [0.052, 0.066, null, null]}, "highest_power_factor_over_relaxation_time_1e10_W_per_m_K2_s": {"300 K": 0.49, "600 K": 1.7, "900 K": 3.8}, "doping_at_that_power_factor_per_cm3": {"300 K": 9e+18, "600 K": 1e+19, "900 K": 3e+19}, "seebeck_coefficient_at_that_power_factor_microvolt_per_K": {"300 K": -41, "600 K": -69, "900 K": -78}, "gap_of_these_bands_eV": 0.01}, "ground_state": {"method": "r²SCAN+rVV10", "program": "dft", "energy_above_hull_meV_per_atom": 5, "magnetic_order": "none"}, "notes_on_the_results": {"notes": ["The undoped crystal's own electrons and holes change the coefficient by 10 μV/K or more up to 10¹⁸ per cm³ at 600 K and up to 10¹⁹ at 900 K, and the second set's often at heavier doping and lower temperature too. Those values hang on the gap, and on giving electrons and holes the same relaxation time. r²SCAN usually makes a gap too narrow. HSE06 gives these bands a gap of 0.38 eV.", "The bands have next to no gap or overlap, against a gap of 0.23 eV without spin–orbit coupling. A narrow gap or an overlap can change much with the method, and these results with it.", "Within 0.3 eV of their bottom, the conduction bands have minima at Γ (one valley).", "A null Seebeck coefficient at one doping is where the Fermi level would lie over 0.5 eV beyond the gap, which wasn't calculated.", "The highest power factor is sought among the dopings of 10¹⁷ to 10²¹ per cm³ that give the coefficient the carriers' own sign, and leave the Fermi level within 0.5 eV of the gap. At 900 K it is still rising at one of those limits. At 300, 600 and 900 K its coefficient is under 100 μV/K in size, so the carriers' own conduction of heat would leave a poor thermoelectric.", "The remaining notes are on the crystal's structure and ground state.", "In r²SCAN+rVV10, a gap as narrow as this crystal's is often half the real one, or less."]}, "run_times": {"this_property": ["r²SCAN single point, 2 runs (12 atoms): 32 s (3×3×3 k-mesh) and 72 s (108 k-points) on 4 vCPUs (Intel Xeon).", "r²SCAN single point with band energies, 3 runs (12 atoms, 4×4×4 k-mesh): from 23 s (bands at 5 k-points) to 75 s (bands at 94 k-points) on 4 vCPUs, summing to 2.3 min.", "r²SCAN+SOC single point with band energies, 4 runs (12 atoms, 60 k-points): from 38 s (bands at 5 k-points) to 2.0 min (bands at 107 k-points) on 16 vCPUs (AMD EPYC), summing to 5.5 min.", "BoltzTraP2, band interpolation and Boltzmann transport (12 atoms, 12 bands, 233 irreducible k-points): 15 s on 4 vCPUs (AMD EPYC).", "BoltzTraP2, band interpolation and search for valleys (12 atoms, 12 bands, 233 irreducible k-points): 10 s on 4 vCPUs (AMD EPYC).", "Together these used 1.8 vCPU-hours."]}}